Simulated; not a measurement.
{"formula": "BiMg2MnO6", "space_group": "R3", "property": "relaxed structure and formation energy", "method": {"name": "r²SCAN+U (U = 1.7 eV on Mn)", "program": "dft", "known_error": "On oxides and halides with a U in our tests, it missed measured formation enthalpies by 0.03 eV per atom and volumes by 1% on average. Its competing phases and elements may have used one too. Put on one zero, their energies agreed within 0.13 meV per atom in nine of ten, but about one magnetic run in fifty ended in another state."}, "notes": ["A learned potential took the relaxation's first steps, and DFT finished it. No distortion of lower symmetry was looked for, except any that an order of spins or orbitals brings, so the crystal may be unstable against one.", "The values with spin–orbit coupling rest on a further run, with no atom moved and the spins started along c. All the others leave it out. In our tests on four compounds of Pb, formation energies lay 0.12 eV per atom below measured enthalpies on average without the coupling, and 0.03 below with it.", "The hull is built from a list of measured and predicted phases of these elements, in the same method. Most of those were relaxed by a learned potential and then loosely by DFT, which in a few left the potential's cell as it was.", "The energies of the metals with a U, and of O₂, F₂ and Cl₂, each have a shift that is fitted to measured formation enthalpies.", "A label such as Mg1 counts that element's sites, in the structure's order.", "The formation energy is relative to rhombohedral Bi, hcp Mg, Mn's fitted energy and O₂'s fitted energy.", "Our list of phases has no other structure of this formula, so none was compared.", "In our tests on oxides, the gap in r²SCAN with a U missed measured ones by 0.5 eV on average, and was about as often too wide as too narrow.", "r²SCAN+U can choose the wrong magnetic order, or give one to a crystal that really has none."], "caution": "Some of these results are doubtful; see the notes after them.", "structure": {"cell": {"a": 5.222, "c": 14.027}, "sites": [["Bi", "3a", 0, 0, 0], ["Mg", "3a", 0, 0, 0.21], ["Mg", "3a", 0, 0, 0.7215], ["Mn", "3a", 0, 0, 0.515], ["O", "9b", -0.0018, 0.6427, 0.7835], ["O", "9b", 0.0681, 0.3748, 0.2736]], "relaxed_in": "r²SCAN+U (U = 1.7 eV on Mn)", "before_relaxation": {"source": "a calculated one from the Alexandria database", "space_group": "R3", "cell": {"a": 5.3, "c": 14.251}, "sites": [["Bi", "3a", 0, 0, 0], ["Mg", "3a", 0, 0, 0.2086], ["Mg", "3a", 0, 0, 0.7192], ["Mn", "3a", 0, 0, 0.5129], ["O", "9b", 0.0021, 0.6453, 0.7808], ["O", "9b", 0.0665, 0.3747, 0.2714]]}}, "values": {"formation_energy_eV_per_atom": -2.068, "energy_above_hull_meV_per_atom": 110, "band_gap_eV": 0.09, "gap_is_direct": false, "least_direct_gap_eV": 1.38, "density_g_per_cm3": 6.14, "volume_Å3_per_atom": 11.04, "magnetic_order": "ferromagnetic", "kind_of_order_is_decided_in_this_method": true, "net_moment_μB_per_formula_unit": 2.0, "formation_energy_with_spin_orbit_eV_per_atom": -2.021, "band_gap_with_spin_orbit_eV": 0.09, "dimensions_of_bonding": 3, "is_polar": true, "nearest_neighbours_Å": {"Mn–O": 1.91, "Mg–O": 2.01, "Bi–O": 2.17}, "neighbours": {"Bi": "6 O (3 at 2.17 and 3 at 2.36 Å) [BiO₆ octahedron, angles 77 to 106°]", "Mg1": "6 O (3 at 2.01 and 3 at 2.14 Å) [MgO₆ octahedron, angles 77 to 102°]", "Mg2": "6 O (3 at 2.05 and 3 at 2.17 Å) [MgO₆ octahedron, angles 71 to 103°]", "Mn": "6 O (3 at 1.91 and 3 at 1.95 Å) [MnO₆ octahedron, angles 81 to 99°]", "O1": "1 Mn at 1.91 Å, 2 Mg at 2.05 and 2.14 Å and 1 Bi at 2.36 Å", "O2": "1 Mn at 1.95 Å, 2 Mg at 2.01 and 2.17 Å and 1 Bi at 2.17 Å"}, "shortest_distances_of_other_pairs_Å": {"Mg–Mn": 2.9, "Bi–Mg": 2.95, "Bi–Mn": 3.69, "Mg–Mg": 3.72}, "lowest_mixture_of_other_formulas": [{"formula": "Mg2MnO4", "space_group": "P4_122", "share_of_atoms": 0.7, "formation_energy_eV_per_atom": -2.598, "structure_is_by_analogy": true}, {"formula": "BiO2", "space_group": "C2/c", "share_of_atoms": 0.3, "formation_energy_eV_per_atom": -1.199, "structure_is_from": "the Materials Project"}], "energy_above_that_mixture_meV_per_atom": 110}, "notes_on_the_results": {"notes": ["Through its 6 O, Bi shares a face with 1 Mg, edges with 3 Mg, and corners with 3 Mg and 6 Mn. Through its 6 O, Mg1 shares a face with 1 Bi, edges with 3 Mn, and corners with 3 Bi and 6 Mg (Mg–O–Mg 125 to 139°). Through its 6 O, Mg2 shares a face with 1 Mn, edges with 3 Bi, and corners with 6 Mg (Mg–O–Mg 125 to 139°) and 3 Mn. Through its 6 O, Mn shares a face with 1 Mg, edges with 3 Mg, and corners with 6 Bi and 3 Mg.", "Occupations of the d shells' natural orbitals, out of 1 for each spin, with U = 1.7 eV on Mn: Mn, majority 0.99, 0.98 × 2, 0.49 × 2 and minority 0.32 × 2, 0.13 × 3.", "The electrons with a U may settle in several states, and this is the lowest that a search found in this cell.", "The band gap runs from the top of the valence bands at the zone-boundary point k = (0, 0, 1.5) in the minority spin to the bottom of the conduction bands at Γ in the other. The least direct gap within one spin lies at Γ. Here k is in the reciprocal axes of the conventional cell."]}, "run_times": {"relaxation_and_ground_state": ["The learned potential PET-OMat, first guess at the structure, which DFT may not use (10 atoms): 12 s on 4 vCPUs (AMD EPYC).", "r²SCAN+U single point, 15 runs (10 atoms): from 7 s (4×4×4 k-mesh, spin-polarised, light settings) to 40 s (98 k-points, spin-polarised) on 4 vCPUs (AMD EPYC), summing to 5.2 min.", "r²SCAN+U single point, 16 runs (spin-polarised): from 8 s (10 atoms, 8×8×8 k-mesh, light settings) to 3.6 min (40 atoms, 256 k-points) on 16 vCPUs, summing to 13 min.", "r²SCAN+U search for the lowest filling of the orbitals, 2 runs (10 atoms, 25 k-points, spin-polarised, light settings): 7 to 9 s each on 4 vCPUs (AMD EPYC).", "r²SCAN+U relaxation, 4 runs (spin-polarised): from 21 s (10 atoms, 7×7×7 k-mesh, 7 steps) to 6.3 min (40 atoms, 84 k-points, 6 steps) on 16 vCPUs (AMD EPYC), summing to 8.7 min.", "r²SCAN+U single point with band energies, 2 runs (10 atoms, 1,024 k-points, spin-polarised): 22 s (bands at 25 k-points) and 39 s (bands at 352 k-points) on 16 vCPUs (AMD EPYC).", "r²SCAN+U single point with band energies (10 atoms, 320 k-points, bands at 16 k-points, spin-polarised): 26 s on 4 vCPUs (AMD EPYC).", "r²SCAN+U+SOC single point with band energies (10 atoms, 320 k-points, bands at 16 k-points): 72 s on 16 vCPUs (AMD EPYC).", "Together these used 6.8 vCPU-hours."]}}